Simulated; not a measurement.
{"formula": "NaGa3Te5", "space_group": "R32", "property": "spin–orbit splittings at the band edges", "method": {"name": "r²SCAN with spin–orbit coupling", "program": "dft", "known_error": "In our tests on 11 semiconductors with no atom heavier than tellurium, r²SCAN's split-off energies were typically 5% under the measured ones (in Carrier and Wei, arXiv:cond-mat/0403409), while its gaps are usually too narrow, and its spin splittings have had only one test against measurement (Sakano et al., arXiv:1205.3005)."}, "notes": ["The bands, and so the gap, were made self-consistent with spin–orbit coupling, with no atom moved.", "Coordinates of k are in the reciprocal axes of the conventional cell.", "The remaining notes are on the crystal's structure and ground state.", "The gap in r²SCAN+rVV10 is typically 20 to 30% too narrow, by our tests.", "With spin–orbit coupling a gap in r²SCAN+rVV10 is usually too narrow, so it needn't be nearer the real one than the gap without."], "caution": "The crystal's structure or ground state is in some doubt; see the notes after the results.", "structure": {"cell": {"a": 14.636, "c": 17.793}, "sites": [["Na", "3a", 0, 0, 0], ["Na", "9e", 0.2552, 0, 0.5], ["Ga", "18f", 0.0042, 0.59, 0.7477], ["Ga", "18f", 0.0759, 0.8863, 0.2624], ["Te", "6c", 0, 0, 0.3276], ["Te", "9d", 0.4214, 0, 0], ["Te", "9e", 0.8283, 0, 0.5], ["Te", "18f", 0.0344, 0.5682, 0.3964], ["Te", "18f", 0.0619, 0.1907, 0.1214]], "relaxed_in": "r²SCAN+rVV10", "starting_structure": "a measured one from the Crystallography Open Database"}, "values": {"r²SCAN_gap_without_the_coupling_eV": 1.48, "r²SCAN_gap_with_the_coupling_eV": 1.24, "valence_top_at": "Γ", "conduction_bottom_at": "near k = (0, 0.56, 0.31)", "valence_spin_splitting_meV": 0, "valence_spin_splitting_coefficient_α_eV_Å": 0.1, "conduction_spin_splitting_meV": 76}, "ground_state": {"method": "r²SCAN+rVV10", "program": "dft", "energy_above_hull_meV_per_atom": 0, "magnetic_order": "none"}, "notes_on_the_results": {"notes": ["Without the coupling, the valence edge at Γ has three levels within 137 meV. With it, the second pair of levels there lies 79 meV lower than the first, and the third 630 meV lower. The closest fit to one threefold level has a split-off energy of 581 meV. That doesn't count as a value, since without the coupling another level lies 502 meV lower, and the coupling here may be strong enough to mingle the two.", "Without the coupling, the conduction edge isn't a threefold level that lies clear of the other bands, so it gets no split-off energy.", "Spins at the valence edge: the band's two branches lie within 1 meV of each other. Near Γ they part by 2αk, with a linear coefficient α of 0.10 eV Å in every direction. The spins point towards the point or away from it, in a radial pattern. Their component along any one axis makes up at most 38% of their squared length, with each direction of k weighted by its splitting squared. Rashba's pattern makes up 0% of the spins' squared length, with the same weights.", "Spins at the conduction edge: the band's two branches lie 76 meV apart. The edge is a valley away from the k-points at which time reversal makes them meet, so it has no linear coefficient. Of such points the band comes nearest to the edge at Γ, 61 meV higher, near which its branches part by 2αk, with α of 0.21 eV Å along [0 0 1] and next to nothing across it.", "The remaining notes are on the crystal's structure and ground state.", "The ground state's band edges weren't searched for again with spin–orbit coupling, so its gap with that may be too wide."]}, "run_times": {"this_property": ["r²SCAN single point, 2 runs (36 atoms): 17 s (3×3×3 k-mesh) and 28 s (54 k-points) on 16 vCPUs (AMD EPYC).", "r²SCAN single point with band energies, 3 runs (36 atoms, 3×3×3 k-mesh): from 32 s (bands at 15 k-points) to 46 s (bands at 14 k-points) on 16 vCPUs (AMD EPYC), summing to 2.0 min.", "r²SCAN+SOC single point with band energies (36 atoms, 3×3×3 k-mesh, with a search for the band edges over many further k-points): 6.7 min on 16 vCPUs (AMD EPYC).", "Together these used 2.5 vCPU-hours."]}}